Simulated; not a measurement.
{"formula": "Rh4AuIn5", "space_group": "P4/mmm", "property": "relaxed structure and formation energy", "method": {"name": "r²SCAN", "program": "dft", "known_error": "On alloys and other crystals with few anions or none in our tests, it missed measured formation enthalpies by 0.05 eV per atom and volumes by 1.5% on average. Its competing phases and elements may have used any of our builds. Put on one zero, their energies agreed within 0.13 meV per atom in nine of ten, but about one magnetic run in fifty ended in another state."}, "notes": ["A learned potential took the relaxation's first steps, and DFT finished it. No distortion of lower symmetry was looked for, except any that an order of spins or orbitals brings, so the crystal may be unstable against one.", "The values with spin–orbit coupling rest on a further run, with no atom moved. All the others leave it out.", "The hull is built from a list of measured and predicted phases of these elements, in the same method. Most of those were relaxed by a learned potential and then loosely by DFT, which in a few left the potential's cell as it was.", "In our tests the cohesive energies of 22 transition metals missed by 0.4 eV per atom on average, and a compound carries its elements' errors in proportion.", "The states at the Fermi level are averaged over about 0.1 eV.", "A label such as Rh1 counts that element's sites, in the structure's order.", "The formation energy is relative to fcc Rh, fcc Au and tetragonal In.", "Our list of phases has no other structure of this formula, so none was compared."], "values": {"formation_energy_eV_per_atom": -0.43, "energy_above_hull_meV_per_atom": 39, "cohesive_energy_eV_per_atom": 4.15, "band_gap_eV": 0.0, "states_at_fermi_level_per_eV_per_atom": 0.34, "unenhanced_sommerfeld_coefficient_mJ_per_K2_per_mol_of_atoms": 0.81, "density_g_per_cm3": 11.48, "volume_Å3_per_atom": 17.11, "magnetic_order": "none", "formation_energy_with_spin_orbit_eV_per_atom": -0.43, "band_gap_with_spin_orbit_eV": 0.0, "states_at_fermi_level_with_spin_orbit_per_eV_per_atom": 0.35, "dimensions_of_bonding": 3, "is_polar": false, "nearest_neighbours_Å": {"Rh–In": 2.77, "Au–In": 2.97}, "neighbours": {"Rh1": "8 In at 2.78 Å and 4 Rh at 3.15 Å", "Rh2": "8 In (4 at 2.77 and 4 at 2.78 Å) and 4 Rh at 3.15 Å", "Au": "8 In at 2.97 Å and 4 Au at 3.15 Å", "In1": "8 Rh at 2.77 Å and 4 In at 3.15 Å", "In2": "4 Rh at 2.78 Å, 4 Au at 2.97 Å and 4 In at 3.15 Å", "In3": "8 Rh at 2.78 Å and 4 In at 3.15 Å"}, "shortest_distances_of_other_pairs_Å": {"Rh–Au": 3.62}, "lowest_mixture_of_other_formulas": [{"formula": "RhIn", "space_group": "Pm-3m", "share_of_atoms": 0.8, "formation_energy_eV_per_atom": -0.515, "structure_is_from": "the Materials Project"}, {"formula": "AuIn", "space_group": "Cmcm", "share_of_atoms": 0.2, "formation_energy_eV_per_atom": -0.28, "structure_is_from": "our own calculations"}], "energy_above_that_mixture_meV_per_atom": 39}, "structure": {"cell": {"a": 3.154, "c": 17.194}, "sites": [["Rh", "2g", 0, 0, 0.2108], ["Rh", "2g", 0, 0, 0.4043], ["Au", "1a", 0, 0, 0], ["In", "1d", 0.5, 0.5, 0.5], ["In", "2h", 0.5, 0.5, 0.1144], ["In", "2h", 0.5, 0.5, 0.3075]], "relaxed_in": "r²SCAN", "before_relaxation": {"source": "a calculated one from the Alexandria database", "space_group": "P4/mmm", "cell": {"a": 3.161, "c": 17.648}, "sites": [["Rh", "2g", 0, 0, 0.2105], ["Rh", "2g", 0, 0, 0.4039], ["Au", "1a", 0, 0, 0], ["In", "1d", 0.5, 0.5, 0.5], ["In", "2h", 0.5, 0.5, 0.1149], ["In", "2h", 0.5, 0.5, 0.3075]]}}, "notes_on_the_results": {"notes": ["No lower state came from starting with parallel or opposed spins."]}, "run_times": {"relaxation_and_ground_state": ["The learned potential PET-MAD, first guess at the structure, which DFT may not use (10 atoms): 11 s on 4 vCPUs (AMD EPYC).", "r²SCAN single point, 10 runs: from 9 s (10 atoms, 196 k-points, light settings) to 27 s (20 atoms, 98 k-points, spin-polarised, light settings) on 4 vCPUs (AMD EPYC), summing to 2.6 min.", "r²SCAN single point, 3 runs (20 atoms, spin-polarised, light settings): from 12 s (128 k-points) to 19 s (100 k-points) on 16 vCPUs (AMD EPYC), summing to 46 s.", "r²SCAN relaxation, 2 runs (10 atoms): 15 s (484 k-points, 6 steps) and 16 s (256 k-points, 8 steps) on 16 vCPUs (AMD EPYC).", "r²SCAN single point with band energies (10 atoms, 324 k-points, bands at 162 k-points): 11 s on 16 vCPUs (AMD EPYC).", "r²SCAN single point with density of states (10 atoms, 100 k-points, 800-point k-mesh for the density of states): 17 s on 4 vCPUs (AMD EPYC).", "r²SCAN+SOC single point with density of states (10 atoms, 100 k-points, 800-point k-mesh for the density of states): 21 s on 16 vCPUs (AMD EPYC).", "Together these used 41 vCPU-minutes."]}}